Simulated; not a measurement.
{"formula": "K2Al(CO3)(PO4)", "space_group": "P2_1/m", "property": "relaxed structure and formation energy", "method": {"name": "r²SCAN", "program": "dft", "known_error": "On oxides and halides in our tests, it missed measured formation enthalpies by 0.07 eV per atom and volumes by 1% on average. Its competing phases and elements may have used any of our builds. Put on one zero, their energies agreed within 0.13 meV per atom in nine of ten, but about one magnetic run in fifty ended in another state."}, "notes": ["A learned potential took the relaxation's first steps, and DFT finished it. No distortion of lower symmetry was looked for, except any that an order of spins or orbitals brings, so the crystal may be unstable against one.", "The hull is built from a list of measured and predicted phases of these elements, in the same method. Most of those were relaxed by a learned potential and then loosely by DFT, which in a few left the potential's cell as it was.", "A label such as O1 counts that element's sites, in the structure's order.", "Our list of phases has no other structure of this formula, so none was compared.", "The relaxed crystal is itself among the listed phases, one from the Materials Project.", "The gap in r²SCAN is typically 20 to 30% too narrow, by our tests."], "values": {"formation_energy_eV_per_atom": -2.372, "energy_above_hull_meV_per_atom": 41, "cohesive_energy_eV_per_atom": 5.39, "band_gap_eV": 5.78, "gap_is_direct": true, "least_direct_gap_eV": 5.78, "density_g_per_cm3": 2.56, "volume_Å3_per_atom": 14.04, "magnetic_order": "none", "dimensions_of_bonding": 3, "is_polar": false, "nearest_neighbours_Å": {"C–O": 1.23, "P–O": 1.54, "Al–O": 1.84, "K–O": 2.47}, "neighbours": {"K": "7 O at 2.47 to 3.11 Å and 1 K at 2.89 Å [1 more O at 3.45 Å]", "Al": "6 O at 1.84 to 2.00 Å [AlO₆ octahedron, angles 67 to 107°]", "C": "3 O (1 at 1.23, 1 at 1.30 and 1 at 1.32 Å)", "P": "4 O (2 at 1.54 and 2 at 1.55 Å)", "O1 and O3": "1 C at 1.30 to 1.32 Å, 1 Al at 1.91 to 1.96 Å (C–O–Al 91 to 92°) and 2 K at 2.47 to 2.53 Å", "O2": "1 C at 1.23 Å and 2 K at 2.58 Å", "O4, O5 and O6": "1 P at 1.54 to 1.55 Å, 1 Al at 1.84 to 2.00 Å (P–O–Al 143 to 159°) and 2 K at 2.79 to 3.11 Å"}, "shortest_distances_of_other_pairs_Å": {"K–Al": 3.34, "K–C": 3.42}, "lowest_mixture_of_other_formulas": [{"formula": "K3Al2(PO4)3", "space_group": "Pna2_1", "share_of_atoms": 0.556, "formation_energy_eV_per_atom": -2.723, "structure_is_from": "the Materials Project"}, {"formula": "KAl(CO3)2", "space_group": "R-3", "share_of_atoms": 0.278, "formation_energy_eV_per_atom": -2.093, "structure_is_by_analogy": true}, {"formula": "K2CO3", "space_group": "P2_1/c", "share_of_atoms": 0.167, "formation_energy_eV_per_atom": -1.914, "structure_is_from": "the Materials Project"}], "energy_above_that_mixture_meV_per_atom": 41}, "structure": {"cell": {"a": 5.405, "b": 6.541, "c": 9.537, "beta": 91.32}, "sites": [["K", "4f", 0.2521, 0.0287, 0.2587], ["Al", "2e", 0.2283, 0.25, 0.8586], ["C", "2e", 0.2594, 0.25, 0.6113], ["P", "2e", 0.7338, 0.25, 0.062], ["O", "2e", 0.0506, 0.25, 0.6771], ["O", "2e", 0.2825, 0.25, 0.4829], ["O", "2e", 0.4452, 0.25, 0.7029], ["O", "2e", 0.4656, 0.25, 1], ["O", "2e", 0.9241, 0.25, 0.9436], ["O", "4f", 0.2305, 0.556, 0.849]], "relaxed_in": "r²SCAN", "before_relaxation": {"source": "a calculated one from the Materials Project", "space_group": "P2_1/m", "cell": {"a": 5.405, "b": 6.519, "c": 9.501, "beta": 90.17}, "sites": [["K", "4f", 0.2441, 0.0286, 0.2566], ["Al", "2e", 0.2343, 0.25, 0.8576], ["C", "2e", 0.2709, 0.25, 0.609], ["P", "2e", 0.7328, 0.25, 0.0623], ["O", "2e", 0.06, 0.25, 0.6766], ["O", "2e", 0.2958, 0.25, 0.4795], ["O", "2e", 0.4551, 0.25, 0.7004], ["O", "2e", 0.4693, 0.25, 0.9978], ["O", "2e", 0.9301, 0.25, 0.9456], ["O", "4f", 0.2371, 0.5557, 0.8485]]}}, "notes_on_the_results": {"notes": ["Through its 6 O, Al shares an edge with 1 C, and corners with 4 P. Through its 3 O, C shares an edge with 1 Al. Through its 4 O, P shares corners with 4 Al. That count leaves out K.", "The formation energy is relative to bcc K, fcc Al, graphite, black P (measured enthalpies usually start from red P or else from white P, which lies higher) and O₂ molecules.", "No moments survive from a start with parallel spins.", "The band gap is direct, at Γ."]}, "run_times": {"relaxation_and_ground_state": ["The learned potential PET-MAD, first guess at the structure, which DFT may not use (24 atoms): 17 s on 4 vCPUs (AMD EPYC).", "r²SCAN single point, 2 runs (24 atoms): 9 s (36 k-points, spin-polarised) and 9 s (120 k-points) on 16 vCPUs (Intel Xeon).", "r²SCAN relaxation (24 atoms, 36 k-points, 7 steps): 16 s on 16 vCPUs (Intel Xeon).", "r²SCAN single point with band energies (24 atoms, 30 k-points, bands at 94 k-points): 14 s on 16 vCPUs (Intel Xeon).", "r²SCAN single point with band energies (24 atoms, 30 k-points, bands at 14 k-points): 16 s on 4 vCPUs (Intel Xeon).", "Together these used 15 vCPU-minutes."]}}